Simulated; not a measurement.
{"formula": "Mn3Sb(PO4)4", "space_group": "Cm", "property": "orbital make-up of the electronic states", "method": {"name": "r²SCAN+U (U = 1.7 eV on Mn), with Löwdin's projections of the states", "program": "our DFT code", "known_error": "In our tests on eleven compounds of Cr to Ni, VASP's U, which acts on other orbitals than our DFT code's, gave the d states 1 to 9 points more of the valence edge, in one made the lowest empty state another band's, and moved the d states' centre up by up to 0.4 eV and the anion's p down by up to 0.6 in the five where those were compared, while another choice of orbitals often changes a share by 10 to 60% of itself."}, "notes": ["Our DFT code projects the states on free atoms' orbitals, made orthogonal by Löwdin's method, and our own script averages over energy, so counts and shares are approximate.", "A shell's centre is the mean energy of the middle 80% of its filled states, over all its element's atoms, and its marks are the means around their 10% and 90% points. Its count includes its share of the bonds, so a formally empty shell has one too.", "Energies are from the valence-band top, and states are counted down to −12 eV, or −17 for Sb 5s. A shell may have gaps between its marks, so its centre is a mean and needn't be a level. Weight in a distant band can pull a mark far out, and the centre too.", "The U lowers the filled states of the shell that it acts on and raises the empty ones, so these figures depend on its size.", "The shares of the highest filled and the lowest empty state are means over any states that are degenerate with them. Those within 0.3 eV can differ, since a flatter band nearby can outweigh that state.", "The rest of the states lies in shells that aren't named, such as most elements' outer s, or in no orbital, as between the atoms. Most metals' empty p shells aren't projected on, so their neighbours' counts and shares take in part of that weight.", "These states are calculated without spin–orbit coupling, which would split Sb 5p.", "The remaining notes are on the crystal's structure and ground state.", "In our tests on oxides, the gap in r²SCAN with a U missed measured ones by 0.5 eV on average, and was about as often too wide as too narrow.", "r²SCAN+U can choose the wrong magnetic order, or give one to a crystal that really has none."], "caution": "Some of these results are doubtful; see the notes after them.", "structure": {"cell": {"a": 9.775, "b": 12.173, "c": 9.841, "beta": 92.11}, "sites": [["Mn", "2a", 0, 0, 0], ["Mn", "2a", 0.4921, 0, 0.0058], ["Mn", "4b", 0.0825, 0.2498, 0.4378], ["Mn", "4b", 0.2515, 0.2502, 0.933], ["Sb", "2a", 0.3164, 0, 0.5044], ["Sb", "2a", 0.8343, 0, 0.5156], ["P", "2a", 0.1081, 0, 0.2999], ["P", "2a", 0.2324, 0, 0.8183], ["P", "2a", 0.5983, 0, 0.3211], ["P", "2a", 0.7305, 0, 0.8231], ["P", "4b", 0.3481, 0.2379, 0.6374], ["P", "4b", 0.4955, 0.25, 0.1146], ["O", "2a", 0.1391, 0, 0.1509], ["O", "2a", 0.1958, 0, 0.6604], ["O", "2a", 0.3879, 0, 0.838], ["O", "2a", 0.444, 0, 0.3542], ["O", "2a", 0.6071, 0, 0.1684], ["O", "2a", 0.6906, 0, 0.6707], ["O", "2a", 0.8879, 0, 0.8372], ["O", "2a", 0.9577, 0, 0.3216], ["O", "4b", 0.1502, 0.25, 0.0907], ["O", "4b", 0.1752, 0.4024, 0.391], ["O", "4b", 0.1654, 0.1007, 0.8821], ["O", "4b", 0.1677, 0.3995, 0.8936], ["O", "4b", 0.1878, 0.0956, 0.3836], ["O", "4b", 0.1964, 0.2402, 0.6087], ["O", "4b", 0.378, 0.2467, 0.7898], ["O", "4b", 0.4144, 0.1271, 0.5795], ["O", "4b", 0.4259, 0.3238, 0.5563], ["O", "4b", 0.4213, 0.1504, 0.0445], ["O", "4b", 0.4243, 0.3507, 0.0461], ["O", "4b", 0.4736, 0.2483, 0.2658]], "relaxed_in": "r²SCAN+U (U = 1.7 eV on Mn)", "starting_structure": "a calculated one from the Materials Project"}, "values": {"filled_shells": {"Mn 3d": {"electrons_per_atom": 5.0, "centre_eV": -3.98, "lower_mark_eV": -6.8, "upper_mark_eV": -1.6}, "Sb 5s": {"electrons_per_atom": 1.3, "centre_eV": -8.15, "lower_mark_eV": -12.5, "upper_mark_eV": -0.9}, "Sb 5p": {"electrons_per_atom": 1.2, "centre_eV": -7.24, "lower_mark_eV": -10.2, "upper_mark_eV": -3.8}, "P 3p": {"electrons_per_atom": 1.0, "centre_eV": -6.84, "lower_mark_eV": -8.3, "upper_mark_eV": -4.0}, "O 2p": {"electrons_per_atom": 5.0, "centre_eV": -4.71, "lower_mark_eV": -8.2, "upper_mark_eV": -2.2}}, "shares_within_0.3_eV_of_the_valence_band_top_percent": {"Mn 3d": 56, "O 2p": 35, "P 3p": 1, "Sb 5s": 1, "the rest": 7}, "shares_within_0.3_eV_of_the_conduction_band_bottom_percent": {"Mn 3d": 54, "O 2p": 37, "P 3p": 1, "the rest": 7}, "shares_of_the_highest_filled_state_percent": {"Mn 3d": 55, "O 2p": 38, "P 3p": 1, "the rest": 6}, "shares_of_the_lowest_empty_state_percent": {"Mn 3d": 54, "O 2p": 36, "P 3p": 1, "Sb 5s": 1, "the rest": 8}}, "ground_state": {"method": "r²SCAN+U", "program": "our DFT code", "energy_above_hull_meV_per_atom": 69, "magnetic_order": "antiferromagnetic", "kind_of_order_is_decided_in_this_method": false}, "notes_on_the_results": {"notes": ["What a shell has below the lowest energy that is counted, as in the 2s bands of N, O and F, is left out, so its count can be short. That limit may run through a band here, so the marks and centres of Sb 5p may depend on it.", "The remaining notes are on the crystal's structure and ground state.", "The magnetic order is undecided, since the lowest states are too close to rank with confidence.", "The electrons with a U may settle in several states, and this is the lowest that a search found in this cell.", "The ground state's band edges weren't searched for again with spin–orbit coupling, so its gap with that may be too wide."]}, "run_times": {"this_property": ["Our DFT code, r²SCAN+U single point with density of states (96 atoms, 48 k-points, 180-point k-mesh for the density of states, spin-polarised): 17 min on 32 vCPUs (AMD EPYC)."]}}